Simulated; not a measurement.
{"formula": "Sr3SiO", "space_group": "Pnma", "property": "lattice thermal conductivity", "of": {"temperature_K": 600}, "method": {"name": "the phonons' Boltzmann equation with three-phonon, four-phonon and isotope scattering, and wave-like tunnelling between branches, on forces from r²SCAN+rVV10", "program": "The DFT code, phono3py 4.13 and FourPhonon 1.3, with our own scripts for the force constants", "known_error": "In our test of r²SCAN near 300 K on 7 crystals with such strongly damped phonons, it was typically a factor of 1.4 from the measured value, and mostly too low."}, "notes": ["The conductivity is a mean over directions, for the perfect lattice as it is at 0 K, whether or not that survives to this temperature.", "The force constants were fitted to the forces in 70 randomly displaced supercells, with Born charges found by perturbation theory with r²SCAN.", "The strongest bonds set the cubic forces' share, which says little of a loosely held atom.", "The carriers' medians are weighted by the heat that each mode carries, and that of the free path needn't be the product of the other two. These medians follow whichever modes still carry the heat, so more scattering can raise them.", "Branches are counted from the lowest at each wavevector.", "The phonons' mesh has 405 wavevectors, and a listed mode's share of the heat is that of all its equivalent wavevectors together. The modes nearest Γ also stand for the longer waves that the mesh misses, so their shares, and those of the lowest frequencies, depend on the mesh. The four-phonon rates are sampled at random, so the lifetime and share of a mode that is scattered mostly that way can be far off.", "Tunnelling between branches is in the conductivity, and is left out of the shares of the heat and of the medians. Tunnelling isn't calculated again for any figure in grains, with one isotope or without four-phonon scattering.", "The grains' walls are taken to scatter every phonon.", "Wavevectors q are in the reciprocal axes of the conventional cell."], "caution": "Some of these results are doubtful; see the notes after them.", "structure": {"cell": {"a": 7.099, "b": 10.046, "c": 7.103}, "sites": [["Sr", "4c", 0.0069, 0.25, 0.0559], ["Sr", "8d", 0.2237, 0.0289, 0.7234], ["Si", "4c", 0.4811, 0.25, -0.0042], ["O", "4a", 0, 0, 0]], "relaxed_in": "r²SCAN+rVV10", "starting_structure": "a measured one from the Crystallography Open Database"}, "values": {"conductivity_W_per_m_K": 1.4, "conductivity_by_axis_W_per_m_K": {"a": 1.4, "b": 1.4, "c": 1.5}, "isotopically_pure_conductivity_W_per_m_K": 1.4, "conductivity_in_100_nm_grains_W_per_m_K": 1.3, "lattice_thermal_diffusivity_mm2_per_s": 0.89, "isochoric_heat_capacity_MJ_per_m3_K": 1.61, "heat_carriers": {"median_free_path_nm": 3.1, "median_speed_km_per_s": 2.1, "median_lifetime_ps": 1.8, "percent_of_heat_capacity_that_carries_half_the_heat": 4.4}, "frequency_below_which_heat_is_carried_cm-1": {"50%": 65, "90%": 161}, "percent_of_heat_by_frequency_cm-1": {"0 to 50": 40, "50 to 100": 31, "100 to 150": 19, "150 to 200": 3, "200 to 250": 1, "250 to 300": 2, "over 300": 5}, "percent_of_heat_by_branch": {"1": 14, "2": 16, "3": 7, "4": 3, "5": 2, "6": 4, "7 to 60": 55}, "modes_that_carry_the_most_heat": [{"branch": 2, "at": "q = (1/9, 0, 0)", "equivalent_wavevectors": 2, "frequency_cm-1": 16, "speed_km_per_s": 3.0, "lifetime_ps": 45, "percent_of_heat": 2.5}, {"branch": 1, "at": "q = (0, 0, 1/9)", "equivalent_wavevectors": 2, "frequency_cm-1": 16, "speed_km_per_s": 3.0, "lifetime_ps": 44, "percent_of_heat": 2.3}, {"branch": 2, "at": "q = (1/9, 0, 1/9)", "equivalent_wavevectors": 4, "frequency_cm-1": 22, "speed_km_per_s": 2.8, "lifetime_ps": 23, "percent_of_heat": 2.0}, {"branch": 1, "at": "q = (1/9, 0, 1/9)", "equivalent_wavevectors": 4, "frequency_cm-1": 21, "speed_km_per_s": 2.6, "lifetime_ps": 27, "percent_of_heat": 2.0}, {"branch": 1, "at": "q = (0, 1/5, 0)", "equivalent_wavevectors": 2, "frequency_cm-1": 19, "speed_km_per_s": 2.8, "lifetime_ps": 29, "percent_of_heat": 2.0}, {"branch": 2, "at": "q = (0, 1/5, 0)", "equivalent_wavevectors": 2, "frequency_cm-1": 20, "speed_km_per_s": 2.8, "lifetime_ps": 29, "percent_of_heat": 1.9}, {"branch": 1, "at": "q = (1/9, 1/5, 1/9)", "equivalent_wavevectors": 8, "frequency_cm-1": 28, "speed_km_per_s": 2.6, "lifetime_ps": 12, "percent_of_heat": 1.8}, {"branch": 3, "at": "q = (1/9, 0, 0)", "equivalent_wavevectors": 2, "frequency_cm-1": 25, "speed_km_per_s": 4.6, "lifetime_ps": 13, "percent_of_heat": 1.7}], "heat_capacity_weighted_anharmonic_linewidth_percent_of_frequency": 6.3, "cubic_forces_at_classical_thermal_displacements_percent_of_harmonic": 23, "four_phonon_percent_of_heat_carrying_phonons_scattering": 23, "tunnelling_percent_of_conductivity": 25}, "ground_state": {"method": "r²SCAN+rVV10", "program": "dft", "energy_above_hull_meV_per_atom": 0, "magnetic_order": "none"}, "notes_on_the_results": {"notes": ["The conductivity would be 27% higher without four-phonon scattering, and unchanged in the relaxation-time approximation.", "Our own correction for the longest sound waves, which phono3py's mesh samples poorly, gives 8% of the conductivity.", "At 600 K its phonons are strongly damped. Heat then also shifts their frequencies, which is left out, and can change the value by a third or more.", "A separate calculation of its harmonic spectrum, by frozen waves, found no imaginary mode at its own wavevectors.", "The remaining notes are on the crystal's structure and ground state.", "In r²SCAN+rVV10, a gap as narrow as this crystal's is often half the real one, or less."]}, "run_times": {"this_property": ["Drawing of randomly displaced supercells: 2 s on 4 vCPUs (AMD EPYC).", "r²SCAN+rVV10 single point, 74 runs: from 25 s (60 atoms, 12 k-points) to 1.9 min (100 atoms, 20 k-points) on 16 vCPUs (AMD EPYC), summing to 76 min.", "r²SCAN DFPT permittivity and Born charges with their ground state (20 atoms, 72 k-points, 576-point k-mesh for the density and further k-points of its own for the field's response): 4.7 min on 16 vCPUs (AMD EPYC).", "phono3py and FourPhonon, phonon Boltzmann transport with three-phonon scattering and randomly sampled four-phonon processes, after a fit of force constants to given forces (20 atoms, 405 three-phonon q-points): 5.0 min on 16 vCPUs (AMD EPYC).", "Together these used 23 vCPU-hours."]}}